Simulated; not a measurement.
{"formula": "MgSnMoO6", "space_group": "P4_2nm", "property": "orbital make-up of the electronic states", "method": {"name": "r²SCAN, with Löwdin's projections of the states", "program": "our DFT code", "known_error": "In our tests on 61 crystals, our DFT code and VASP agreed within 0.05 eV on a centre and 1 point on a share nine times in ten, but another choice of orbitals often changes a share by 10 to 60% of itself, and typically moves a centre by 0.1 eV, or by 0.3 for an early metal's d and 0.7 for a metal's p."}, "notes": ["Our DFT code projects the states on free atoms' orbitals, made orthogonal by Löwdin's method, and our own script averages over energy, so counts and shares are approximate.", "A shell's centre is the mean energy of the middle 80% of its filled states, over all its element's atoms, and its marks are the means around their 10% and 90% points. Its count includes its share of the bonds, so a formally empty shell has one too.", "What a shell has below the lowest energy that is counted, as in the 2s bands of N, O and F, is left out, so its count can be short.", "Energies are from the valence-band top, and states are counted down to −12 eV, or −17 for Sn 5s. A shell may have gaps between its marks, so its centre is a mean and needn't be a level. Weight in a distant band can pull a mark far out, and the centre too.", "The shares of the highest filled and the lowest empty state are means over any states that are degenerate with them. Those within 0.3 eV can differ, since a flatter band nearby can outweigh that state.", "The rest of the states lies in shells that aren't named, such as most elements' outer s, or in no orbital, as between the atoms. Most metals' empty p shells aren't projected on, so their neighbours' counts and shares take in part of that weight.", "These states are calculated without spin–orbit coupling, which would split Sn 5p.", "The remaining notes are on the crystal's structure and ground state.", "The gap in r²SCAN is typically 20 to 30% too narrow, by our tests."], "structure": {"cell": {"a": 4.719, "c": 9.175}, "sites": [["Mg", "2a", 0, 0, 0], ["Sn", "2a", 0, 0, 0.3296], ["Mo", "2a", 0, 0, 0.6678], ["O", "4c", 0.1892, 0.1892, 0.508], ["O", "4c", 0.1936, 0.1936, 0.8175], ["O", "4c", 0.2102, 0.2102, 0.1674]], "relaxed_in": "r²SCAN", "starting_structure": "a calculated one from the Alexandria database"}, "values": {"filled_shells": {"Sn 5s": {"electrons_per_atom": 0.6, "centre_eV": -6.83, "lower_mark_eV": -7.4, "upper_mark_eV": -3.7}, "Sn 5p": {"electrons_per_atom": 0.8, "centre_eV": -4.45, "lower_mark_eV": -6.0, "upper_mark_eV": -2.1}, "Mo 4d": {"electrons_per_atom": 3.3, "centre_eV": -4.63, "lower_mark_eV": -6.3, "upper_mark_eV": -2.7}, "O 2p": {"electrons_per_atom": 5.0, "centre_eV": -2.66, "lower_mark_eV": -5.6, "upper_mark_eV": -0.9}}, "shares_within_0.3_eV_of_the_valence_band_top_percent": {"O 2p": 99, "the rest": 1}, "shares_within_0.3_eV_of_the_conduction_band_bottom_percent": {"Mo 4d": 64, "O 2p": 22, "Sn 5s": 8, "Sn 5p": 1, "the rest": 6}, "shares_of_the_highest_filled_state_percent": {"O 2p": 100}, "shares_of_the_lowest_empty_state_percent": {"Mo 4d": 66, "O 2p": 18, "Sn 5s": 10, "the rest": 7}}, "ground_state": {"method": "r²SCAN", "program": "our DFT code", "energy_above_hull_meV_per_atom": 110, "magnetic_order": "none"}, "run_times": {"this_property": ["Our DFT code, r²SCAN single point with density of states (18 atoms, 108 k-points, 864-point k-mesh for the density of states): 30 s on 16 vCPUs (AMD EPYC)."]}}